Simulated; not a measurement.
{"material": "amorphous Sn₅₇In₃₅Zn₈ oxide", "nominal_atomic_percent": {"In": 12.75, "O": 63.57, "Sn": 20.77, "Zn": 2.91}, "how_its_cells_were_made": "The learned potential PET-MAD-S 1.6 cooled 6 melts of about 99 atoms (starting temperature 3400 to 3900 K) at 76 to 86 K/ps, with its pressure corrected to DFT's, to 45% of their starting temperature, and then to 300 K in a few ps. VASP, in r²SCAN+rVV10 without spin, then relaxed each glass's atoms and volume at 0 K. Springs kept the hot anions from pairing. So fast a quench leaves more disorder than a real glass has, and the composition may really crystallise or unmix.", "cell": "Number 3 of 6. One cell's values scatter about the glass's.", "atoms_in_the_cell": {"In": 14, "O": 66, "Sn": 21, "Zn": 3}, "structure": {"method": "A learned potential's quench, last relaxed in r²SCAN+rVV10 by our DFT code.", "cubic_cell_side_angstrom": 11.057, "positions_angstrom": {"In": [[4.04, 0.34, 4.68], [9.87, 6.84, 1.19], [3.95, 6.91, 10.06], [0.12, 7.97, 8.89], [7.31, 7.12, 10.2], [7.82, 3.92, 1.19], [6.81, 6.6, 2.41], [3.76, 4.19, 1.61], [7.5, 2.36, 8.72], [5.94, 3.7, 3.92], [6.2, 1.27, 0.55], [3.3, 8.62, 7.08], [8.49, 7.69, 7.11], [3.5, 2.58, 9.76]], "O": [[5.83, 4.72, 1.94], [8.09, 1.29, 6.96], [7.19, 0.4, 9.54], [10.85, 0.86, 7.62], [5.29, 9.7, 7.04], [3.71, 3.83, 8.13], [7.26, 10.84, 1.63], [8.01, 5.96, 0.66], [4.25, 2.15, 0.64], [9.26, 8.87, 11.0], [4.09, 6.48, 7.79], [10.03, 0.4, 10.41], [8.59, 0.04, 4.41], [6.99, 2.93, 10.63], [11.04, 3.51, 10.82], [5.87, 10.49, 4.61], [5.7, 5.89, 9.7], [9.52, 2.97, 8.57], [8.06, 8.76, 5.35], [0.29, 8.25, 1.77], [1.94, 6.62, 9.22], [8.59, 7.9, 2.54], [0.85, 9.36, 10.14], [7.03, 8.9, 9.11], [2.21, 4.53, 5.63], [9.85, 4.15, 6.23], [3.5, 5.97, 2.77], [6.93, 2.33, 2.41], [10.44, 6.8, 7.23], [2.72, 10.28, 5.83], [10.46, 6.37, 10.2], [3.12, 7.93, 0.66], [8.03, 6.02, 8.41], [1.77, 7.3, 4.05], [10.0, 10.64, 2.36], [9.55, 9.22, 8.08], [6.42, 3.7, 7.53], [1.78, 10.71, 0.99], [9.61, 4.83, 2.22], [1.91, 2.8, 1.57], [1.84, 1.44, 9.68], [5.88, 8.24, 3.27], [5.74, 2.01, 5.22], [6.6, 7.05, 6.45], [3.07, 4.66, 10.7], [10.09, 6.6, 4.5], [5.98, 7.87, 0.67], [0.83, 4.31, 8.46], [4.18, 7.83, 5.28], [3.8, 3.26, 3.5], [4.92, 1.38, 8.48], [2.3, 0.99, 3.64], [5.02, 10.59, 10.95], [3.13, 1.89, 6.02], [10.87, 9.38, 5.0], [4.34, 10.85, 2.47], [4.91, 4.82, 5.64], [0.38, 1.47, 5.26], [8.94, 2.63, 4.34], [0.96, 5.57, 1.32], [2.09, 6.83, 6.43], [1.1, 8.98, 7.23], [9.52, 2.3, 1.48], [3.81, 9.01, 9.16], [7.51, 5.16, 3.97], [0.43, 3.78, 3.75]], "Sn": [[8.67, 10.12, 9.58], [5.69, 9.55, 1.7], [2.01, 2.78, 4.57], [8.59, 1.16, 2.79], [5.94, 5.64, 7.67], [4.75, 2.76, 6.79], [1.98, 7.19, 2.09], [9.25, 9.28, 3.78], [9.75, 2.14, 6.23], [0.84, 10.77, 6.26], [0.06, 3.51, 1.79], [10.92, 9.99, 0.69], [11.03, 1.92, 9.42], [5.46, 10.32, 8.95], [1.04, 5.17, 10.35], [2.89, 1.05, 1.76], [2.38, 5.25, 7.6], [6.02, 8.63, 5.3], [9.47, 4.7, 4.31], [0.41, 7.51, 5.58], [3.38, 6.06, 4.8]], "Zn": [[7.07, 0.54, 5.57], [9.8, 4.96, 8.05], [2.69, 9.64, 10.65]]}}, "density": {"method": "The volume that VASP's r²SCAN+rVV10 gave after the learned potential's quench.", "known_error": "It was 4% from the measured density (root mean square) in 45 oxide glasses and dense films.", "g_per_cm3": 6.57}, "thermal_conductivity": {"method": "Calculated by the harmonic theory of Allen and Feldman, in r²SCAN+rVV10 without spin, by our plane-wave PAW DFT code. That relaxed the cell's atoms again at its volume, to 0.003 eV/Å, and found its force constants by perturbation theory, at 500 eV and Γ. They were interpolated to 4×4×4 wavevectors, with the long-ranged forces of the Born charges. A mode's diffusivity sums its couplings to the others by the heat flux, and we gave that sum's delta function a Gaussian's standard deviation of 0.99 meV, which is four spacings of the lower half of the modes. The modes have Bose–Einstein statistics, and the structure is frozen at every temperature. Anharmonicity, the long free paths of sound waves, any electrons' heat and a film's interfaces are left out.", "known_error": "It usually reads low, and it failed its check on films. For about 55 bulk oxide glasses at room temperature, it gave a median 0.8 of the measured value, and 0.65 to 1.1 for eight in ten. About a quarter of those were measured as diffusivities, which we multiplied by our own heat capacities. For 19 oxide and nitride films the median was 0.8 too, but that range was 0.5 to 1.6, and it predicted the changes between one laboratory's films no better than assuming none. In–Zn and In–Ga–Zn oxides read 0.45 to 0.75, and no oxide of Hf or Zr could be checked. Other temperatures are nearly unchecked, and the cold values can be much lower still, as Si₃N₄'s was at 100 K.", "cautions": ["Some of these results are doubtful; see the notes after them."], "at_300_k_w_per_m_k": 0.821, "along_x_y_and_z_at_300_k_w_per_m_k": [0.82, 0.786, 0.857], "by_temperature_w_per_m_k": {"100 K": 0.447, "150 K": 0.594, "200 K": 0.698, "250 K": 0.771, "300 K": 0.821, "400 K": 0.883, "500 K": 0.917, "600 K": 0.937}, "notes_on_the_results": {"cautions": ["In this cell, the Bragg reflections are near or over our limit for a glass, so there may be some crystalline order."]}}, "dielectric_response": {"method": "Perturbation theory in r²SCAN+rVV10 by our DFT code, on a shifted 2×2×2 mesh, with the ions' part from the harmonic modes at Γ. One soft mode can dominate that part in a cell.", "known_error": "These weren't themselves checked against measurements. In 356 oxide cells both constants were a median 2% above those of a method in VASP, whose static constant erred by about 25% against measured oxides. That one was 1.6 to 1.8 times too high for five of nine films with much La or Zr, and only 0.4 to 0.6 of the four highest measured constants, those of Nb₂O₅, SrTa₂O₆, LaLuO₃ and a bismuth borate.", "electronic_dielectric_constant": 4.33, "static_dielectric_constant": 16.1, "mean_born_charges_e": {"In": 3.32, "O": -2.1, "Sn": 4.05, "Zn": 2.26}}, "run_times": ["r²SCAN+rVV10 relaxation, perturbation theory with a field and Allen–Feldman sums in our DFT code (104 atoms): 784 s on 16 vCPUs (AMD EPYC)."]}